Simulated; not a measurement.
{"material": "amorphous Al₆₈Si₃₂ oxide", "nominal_atomic_percent": {"Al": 25.56, "O": 62.41, "Si": 12.03}, "how_its_cells_were_made": "The learned potential PET-MAD-S 1.6 cooled 6 melts of about 100 atoms (starting temperature 3700 to 4400 K) at 81 to 96 K/ps, with its pressure corrected to DFT's, to 45% of their starting temperature, and then to 300 K in a few ps. VASP, in r²SCAN+rVV10 without spin, then relaxed each glass's atoms and volume at 0 K. Springs kept the hot anions from pairing. So fast a quench leaves more disorder than a real glass has, and the composition may really crystallise or unmix.", "cells": 6, "density": {"method": "The volume that VASP's r²SCAN+rVV10 gave after the learned potential's quench.", "known_error": "It was 4% from the measured density (root mean square) in 45 oxide glasses and dense films.", "g_per_cm3": 2.85}, "thermal_conductivity": {"method": "Calculated by the harmonic theory of Allen and Feldman, in r²SCAN+rVV10 without spin, by our plane-wave PAW DFT code. That relaxed each cell's atoms again at its volume, to 0.003 eV/Å, and found its force constants by perturbation theory, at 500 eV and Γ. They were interpolated to 4×4×4 wavevectors, with the long-ranged forces of the Born charges. A mode's diffusivity sums its couplings to the others by the heat flux, and we gave that sum's delta function a Gaussian's standard deviation of 1.5 to 1.6 meV, which is four spacings of the lower half of the modes. The modes have Bose–Einstein statistics, and the structure is frozen at every temperature. Anharmonicity, the long free paths of sound waves, any electrons' heat and a film's interfaces are left out.", "known_error": "It usually reads low, and it failed its check on films. For about 55 bulk oxide glasses at room temperature, it gave a median 0.8 of the measured value, and 0.65 to 1.1 for eight in ten. About a quarter of those were measured as diffusivities, which we multiplied by our own heat capacities. For 19 oxide and nitride films the median was 0.8 too, but that range was 0.5 to 1.6, and it predicted the changes between one laboratory's films no better than assuming none. In–Zn and In–Ga–Zn oxides read 0.45 to 0.75, and no oxide of Hf or Zr could be checked. Other temperatures are nearly unchecked, and the cold values can be much lower still, as Si₃N₄'s was at 100 K.", "numerical_tests": "In tests on three to fourteen oxide cells each, other k-points, a higher cutoff or HSE06 moved the value at 300 K by under 2%. Twice the atoms moved Al₂O₃'s by 2%, and SiO₂'s by −1 ± 8%. VASP's force constants, with our own sum, agreed within 3% in two cells.", "cautions": ["Some of these results are doubtful; see the notes after them."], "at_300_k_w_per_m_k": 1.2, "its_standard_error_over_the_cells": 0.03, "by_cell_at_300_k_w_per_m_k": {"1": 1.23, "2": 1.16, "3": 1.2, "4": 1.29, "5": 1.18, "6": 1.11}, "thermal_diffusivity_at_300_k_mm2_per_s": 0.547, "by_temperature_w_per_m_k": {"100 K": 0.495, "150 K": 0.753, "200 K": 0.948, "250 K": 1.09, "300 K": 1.2, "400 K": 1.34, "500 K": 1.42, "600 K": 1.47}, "notes_on_the_results": {"cautions": ["In cells 2 and 4, some interpolated modes away from Γ are imaginary, and are left out."]}}, "minimum_thermal_conductivity": {"method": "Cahill and Pohl's formula, for comparison, with the speeds of sound from Voigt's averages of VASP's r²SCAN+rVV10 elastic constants. For those a learned potential proposed how the ions follow a strain.", "known_error": "For about 75 oxides and nitrides, the value at 300 K was a median 1.0 times the measured one, and 0.7 to 1.6 for eight in ten. Such cells' Young's moduli average about a fifth under the measured ones, so the speeds are probably a tenth low.", "longitudinal_and_transverse_speeds_km_per_s": [7.21, 4.03], "at_300_k_w_per_m_k": 1.3, "at_high_temperature_w_per_m_k": 1.6}, "thermodynamics": {"method": "Our harmonic sums over the same r²SCAN+rVV10 modes of our DFT code, at constant volume.", "known_error": "They weren't checked against measurements. They leave out anharmonicity, expansion, the glass transition and the configurational entropy.", "heat_capacity_j_per_g_k": {"100 K": 0.238, "150 K": 0.404, "200 K": 0.549, "250 K": 0.67, "300 K": 0.768, "400 K": 0.909, "500 K": 1.0, "600 K": 1.06}, "vibrational_entropy_at_300_k_j_per_k_and_mole_of_atoms": 13.5, "zero_point_energy_mev_per_atom": 95.7}, "vibrations": {"method": "Our sums over the same harmonic r²SCAN+rVV10 modes and Allen–Feldman diffusivities of our DFT code, with the cells pooled. A participation ratio is 1 where all atoms share a mode's energy equally.", "known_error": "They weren't checked against measurements. In four cells of various glasses, VASP's wavenumbers agreed within about 5 cm⁻¹ (root mean square). So small a cell describes the lowest band poorly, and overstates a localised mode's participation ratio.", "columns": ["per cent of the modes", "their mean diffusivity in mm²/s", "per cent of the conductivity at 300 K", "their mean participation ratio at Γ", "per cent of the infrared intensity at Γ, by the Born charges of every cell"], "by_wavenumber_per_cm": {"0 to 100": [3.4, 1.106, 10.9, 0.37, 0.4], "100 to 200": [11.3, 0.732, 23.0, 0.5, 1.4], "200 to 300": [13.5, 0.632, 22.3, 0.49, 3.2], "300 to 400": [13.9, 0.543, 17.6, 0.49, 7.9], "400 to 500": [11.7, 0.454, 10.8, 0.48, 10.1], "500 to 600": [9.9, 0.388, 6.6, 0.4, 10.3], "600 to 700": [9.2, 0.332, 4.2, 0.36, 13.6], "700 to 800": [8.3, 0.271, 2.5, 0.29, 13.6], "800 to 900": [5.8, 0.217, 1.1, 0.17, 12.9], "900 to 1000": [4.8, 0.157, 0.5, 0.12, 7.2], "1000 to 1100": [4.6, 0.155, 0.4, 0.1, 10.1], "1100 to 1200": [3.2, 0.199, 0.2, 0.08, 8.4], "1200 to 1300": [0.3, 0.125, 0.0, 0.03, 0.8], "1300 to 1400": [0.1, 0.025, 0.0, 0.02, 0.2]}}, "dielectric_response": {"method": "Perturbation theory in r²SCAN+rVV10 by our DFT code, on a shifted 2×2×2 mesh, with the ions' part from the harmonic modes at Γ. One soft mode can dominate that part in a cell, so these are medians over every cell.", "known_error": "These weren't themselves checked against measurements. In 356 oxide cells both constants were a median 2% above those of a method in VASP, whose static constant erred by about 25% against measured oxides. That one was 1.6 to 1.8 times too high for five of nine films with much La or Zr, and only 0.4 to 0.6 of the four highest measured constants, those of Nb₂O₅, SrTa₂O₆, LaLuO₃ and a bismuth borate.", "electronic_dielectric_constant": 2.61, "static_dielectric_constant": 6.84, "mean_born_charges_e": {"Al": 2.77, "O": -1.74, "Si": 3.17}}, "run_times": ["r²SCAN+rVV10 relaxation, perturbation theory with a field and Allen–Feldman sums in our DFT code, 6 runs (96 to 101 atoms): 330 to 415 s each on 16 vCPUs (AMD EPYC)."]}